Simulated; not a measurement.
{"property": "core-level binding energies and their shifts (XPS)", "surface": "bare GaN(10-10)", "species": "HCOOH (formic acid), after a reaction on the surface. It is split into CHO2 (bonded to the surface's Ga) and H (bonded to the surface's N). Within the adsorbate 1 O–H bond opened.", "series": ["Core levels of the products of the adsorption of HCOOH on the bare nonpolar faces of hexagonal semiconductors, changing the compound"], "slab": "The slab was cut from the bulk crystal, with 4 bilayers and a bare, relaxed back. The lowest 2 are held. Here its cell has 48 Ga, 48 N, 2 O, C and 2 H in all, on 0.99 nm², which makes 1.01 of the added species per nm².", "definition": "A binding energy is the energy that takes one electron out of that atom's core shell, with the other electrons relaxed and the nuclei held, as in the main line of an X-ray photoelectron spectrum (XPS). It counts from the clean face's vacuum level, with the substrate's own lines held where they are on the clean face, as spectra are aligned in practice. A measured spectrum counts from the sample's Fermi level, and so lies several eV lower, so it's the distances between the lines here, the substrate's included, that compare with one. A shift is this line less the other, so that a positive one is a higher binding energy. Its initial-state part is the change in the depth of the shell's Kohn–Sham level without a hole, and its final-state part is the rest, which is negative where the hole is better screened. Satellites, multiplets and vibrations are left out.", "method": "Plane-wave PAW DFT in VASP 6.6.1, in r²SCAN, HSE06 and PBEsol, all on that one structure, with a cutoff of 450 eV, real-space projectors, Gaussian smearing of 0.05 eV, the Γ point, and the Coulomb kernel cut off across the vacuum. The PAW files are Ga_d, N_GW, O, C and H. Each energy is the difference of two self-consistent total energies, with and without the hole (ΔSCF). The hole is spherical and has no spin, and the rest of the core is frozen. The runs have no spin. The electron leaves the slab. Our own classical correction turns the thin slab, with a hole in every cell, into a thick solid with one hole. It treats the hole as a charge in a layered dielectric (after Komsa and Pasquarello, Phys. Rev. Lett. 110, 095505, 2013), whose permittivity is the slab's own answer to a field in r²SCAN. With a hole the bands' fillings are held, with few or no empty bands, so VASP's warnings of too few bands and of their order are expected. The energy is minimised until a step gains under 3 meV, or for at most 16 steps (twice, if those still gain over 30), in PBEsol from the ground state's orbitals, and then in each other functional from the last one's. That aims at the state which grows out of the ground state, though where the hole pulls an empty level down, electrons can drift into it. Charges are Bader's, from critic2, and count the hole's own. They're only a rough guide to a shift, since a hole makes its atom's basin swell, and the border between two atoms of one element moves easily. So a species' gain of Bader electrons overstates what the hole draws from the slab, most of all where its atom is bonded to the surface. A bond here is a distance within about 0.4 Å of the sum of two covalent radii.", "scale": "The calculation gives only differences, so each functional is made to match one measured line of each element, which no shift depends on: O 1s at 539.9 eV in H2O gas (as given by Ozaki et al., 2016); C 1s at 290.84 eV in CH4 gas (as given by Wang and Chong, 2025); Ga 2p3/2 at 1116.4 eV from the Fermi level in gallium (as given by the X-Ray Data Booklet), with HSE06 made to match r²SCAN on GaMe3 gas instead; N 1s at 405.52 eV in NH3 gas (as given by Jana and Herbert, 2023). ", "known_errors": "Our lab check was on OH, water and small molecules on oxides, half of them on TiO₂. r²SCAN missed 14 measured shifts between two lines of one element in one sample by 0.30 eV on average, or 11% of their mean size (HSE06 by 0.31 eV and PBEsol by 0.29 eV), and by 1.1 at most, and had the right sign in 14 of the 14 of 0.2 eV or more. It missed 4 distances between lines of unlike elements by 0.34 eV on average, or 0.16% (HSE06 by 0.26 eV and PBEsol by 0.53 eV), and by 0.5 at most. That met our own marks. It had no case like this one, with such a species on this sort of substrate, so these values' errors may be larger. The scale of Ga is set in a metallic crystal, and carries over to other materials less well. On such scales r²SCAN's binding energies of gases were off from measurements by -0.1 to +0.1 eV for Sn, -1.2 to -0.3 eV for Ti, -1.1 to -0.3 eV for Cr, +0.3 to +0.4 eV for Fe and +0.2 to +0.9 eV for Co (at most 0.3%), and no other element was tested. A distance between such a line and another element's has that error too, and shifts between like compounds should be surer. On the molecules by which we chose the PAW files, r²SCAN's shifts differed on average from those of all-electron PySCF, whose whole core relaxes, by 0.03 eV for O (2%; 8 molecules; 0.05 eV in the final-state part alone), 0.05 eV for C (1%; 10 molecules; 0.03 eV in the final-state part alone), 0.04 eV for Ga (2%; 4 molecules; 0.29 eV in the final-state part alone) and 0.04 eV for N (1%; 8 molecules; 0.02 eV in the final-state part alone). In tests on a few insulators and semiconductors, a line moved by 0.03 eV on average and 0.16 at most with the holes twice as far apart, at the same coverage (21 holes, in PBEsol); by 0.03 eV on average and 0.10 at most with a thicker slab (9 holes, in PBEsol); by 0.01 eV on average and 0.08 at most with a finer k-mesh (15 holes, in PBEsol); by 0.03 eV on average and 0.13 at most with a cutoff of 600 eV and exact projectors (9 holes, in r²SCAN). Between our thin slabs of one compound, the distance of the substrate's own lines from each other varies by up to about 0.4 eV (0.7 in SrTiO₃). No shift of a surface species from a free molecule was checked against measurements, and such a one also has the error of the face's vacuum level. The lines are for this coverage, and include the field of the species in the other cells. In three PBEsol tests outside metals, a quarter of the coverage moved a line by 0.14 to 0.37 eV, or 14 to 27% of the species' change to the vacuum level. A line also depends on its structure: bonds 0.02 Å shorter moved one molecule's Hf 4f by 0.22 eV.", "substrate": {"about": "Its own lines are of a hole on one atom near the clean slab's middle, which is only 5 Å under its outermost atoms, moved by their initial-state shifts to the mean of that element's atoms there.", "binding_energy_eV": {"Ga 2p3/2": {"r²SCAN": 1121.56, "HSE06": 1121.52, "PBEsol": 1121.49}, "N 1s": {"r²SCAN": 401.79, "HSE06": 401.79, "PBEsol": 402.08}}, "electronic_permittivity_in_the_slab's_middle_in_r²SCAN": 5.8, "change_of_the_vacuum_level_from_the_clean_face's_in_r²SCAN_eV": -0.42}, "lines": [{"line": "O 1s", "atom": "O1", "which_is": "O in CHO2, bonded to C, and to Ga of the surface", "atoms_like_it_with_itself": 2, "bond_lengths_ang": {"C": [1.25], "surface Ga": [1.97]}, "height_over_the_clean_face's_outermost_heavy_atom_ang": 1.8, "binding_energy_eV": {"r²SCAN": 537.71, "HSE06": 537.65, "PBEsol": 537.76}, "shifts": [{"from": "free HCOOH's O bonded to C", "eV": {"r²SCAN": -1.17, "HSE06": -1.22, "PBEsol": -1.21}, "initial-state_part_in_r²SCAN_eV": 1.09, "final-state_part_in_r²SCAN_eV": -2.26}], "in_r²SCAN": {"bader_charge_without_and_with_the_hole_e": [-1.23, -0.71], "species'_gain_of_bader_electrons_with_the_hole": 0.24, "range_of_the_like_atoms'_initial-state_shifts_from_this_one_eV": [0.0, 0.06], "correction_for_the_hole's_images_already_included_eV": 3.42}}, {"line": "C 1s", "atom": "C2", "which_is": "C in CHO2, bonded to H and 2 O", "atoms_like_it_with_itself": 1, "bond_lengths_ang": {"H": [1.1], "O": [1.25, 1.27]}, "height_over_the_clean_face's_outermost_heavy_atom_ang": 2.3, "doubt": "Its energy was slow to settle, probably as electrons drifted into a level that the hole pulls down. So every functional's value may include some or all of that transfer, and a measured line may be split, or lie higher. ", "binding_energy_eV": {"r²SCAN": 293.54, "HSE06": 293.93, "PBEsol": 293.47}, "shifts": [{"from": "free HCOOH's C bonded to H and 2 O", "eV": {"r²SCAN": -2.19, "HSE06": -1.98, "PBEsol": -2.11}, "initial-state_part_in_r²SCAN_eV": 0.75, "final-state_part_in_r²SCAN_eV": -2.94}], "in_r²SCAN": {"bader_charge_without_and_with_the_hole_e": [1.66, 0.47], "species'_gain_of_bader_electrons_with_the_hole": 0.53, "correction_for_the_hole's_images_already_included_eV": 3.25}}, {"line": "Ga 2p3/2", "atom": "Ga3", "which_is": "surface Ga bonded to 3 N, and to O of the species", "atoms_like_it_with_itself": 2, "bond_lengths_ang": {"N": [1.84, 1.94, 1.95], "species O": [1.97]}, "height_over_the_clean_face's_outermost_heavy_atom_ang": 0.0, "binding_energy_eV": {"r²SCAN": 1121.81, "HSE06": 1121.79, "PBEsol": 1121.73}, "shifts": [{"from": "the substrate's own line", "eV": {"r²SCAN": 0.25, "HSE06": 0.28, "PBEsol": 0.24}, "initial-state_part_in_r²SCAN_eV": -0.04, "final-state_part_in_r²SCAN_eV": 0.29}], "in_r²SCAN": {"bader_charge_without_and_with_the_hole_e": [1.67, 2.0], "range_of_the_like_atoms'_initial-state_shifts_from_this_one_eV": [0.0, 0.08], "correction_for_the_hole's_images_already_included_eV": 3.07}}, {"line": "N 1s", "atom": "N4", "which_is": "surface N bonded to H and 3 Ga", "atoms_like_it_with_itself": 1, "bond_lengths_ang": {"H": [1.02], "Ga": [1.89, 1.98, 1.99]}, "height_over_the_clean_face's_outermost_heavy_atom_ang": 0.0, "binding_energy_eV": {"r²SCAN": 403.14, "HSE06": 403.15, "PBEsol": 403.3}, "shifts": [{"from": "the substrate's own line", "eV": {"r²SCAN": 1.35, "HSE06": 1.36, "PBEsol": 1.22}, "initial-state_part_in_r²SCAN_eV": 0.75, "final-state_part_in_r²SCAN_eV": 0.6}], "in_r²SCAN": {"bader_charge_without_and_with_the_hole_e": [-1.5, -1.33], "correction_for_the_hole's_images_already_included_eV": 3.04}}], "agreement_of_the_functionals": {"shifts_whose_sign_they_agree_on": 4, "shifts_whose_sign_they_disagree_on": 0, "their_mean_span": "0.11 eV, or 9% of the shifts' mean size"}, "clean_face's_top_atoms'_binding_energies_in_r²SCAN_eV": ["N bonded to 3 Ga, 0.0 Å deep: 400.98", "Ga bonded to 3 N, 0.3 Å deep: 1122.21", "Ga bonded to 4 N, 0.8 Å deep: 1121.22", "N bonded to 4 Ga, 0.9 Å deep: 402.21"], "structure": {"about": "In Å, with z along the outward normal. The atoms with lines are numbered, and the rest of the species and the slab's nearest atoms follow.", "cell_ang": [[10.845, 0.0, 0.0], [-4.937, 9.095, 0.0], [0.0, 0.0, 23.0]], "atoms": ["O1 0.00 0.00 0.00", "C2 -0.86 -0.77 0.48", "Ga3 0.06 0.76 -1.82", "N4 4.84 5.40 -1.81", "O -1.91 -1.23 -0.06", "H -0.69 -1.09 1.52", "H 4.70 5.65 -0.83", "N -0.77 2.40 -1.78", "Ga 5.73 3.75 -2.07", "N -0.92 -0.64 -2.73", "N 1.84 0.85 -2.62", "Ga 3.06 5.22 -2.64", "Ga -2.63 -0.70 -1.83", "Ga 5.95 6.81 -2.66", "Ga -2.43 2.16 -2.60", "Ga 0.32 3.67 -2.57", "N 3.44 4.68 -4.50", "Ga -1.24 -0.05 -4.55", "N 6.21 6.17 -4.52", "Ga 1.53 1.44 -4.52", "N 2.23 6.95 -2.63", "N 7.60 6.92 -1.78", "N 4.65 2.36 -2.67", "N 7.47 3.89 -2.69", "N 2.03 3.91 -1.77", "N -3.55 0.90 -1.79", "Ga 2.86 2.32 -2.03", "Ga 8.70 8.26 -2.55"]}, "run_times": ["the ground state of a slab in VASP, in PBEsol and then r²SCAN and then HSE06, with its answer to a field (101 atoms): 1,648 s on 16 vCPUs (AMD EPYC).", "a core hole of a slab in VASP, in PBEsol and then r²SCAN and then HSE06, 4 runs (101 atoms): 877 to 1,635 s each on 16 vCPUs (AMD EPYC, Intel Xeon)."]}